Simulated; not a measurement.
{"formula": "CaPdF6", "space_group": "P-31c", "property": "lattice thermal conductivity", "of": {"temperature_K": 600}, "method": {"name": "the phonons' Boltzmann equation with three-phonon, four-phonon and isotope scattering, and wave-like tunnelling between branches, on forces from r²SCAN", "program": "The DFT code, phono3py 4.13 and FourPhonon 1.3, with our own scripts for the force constants", "known_error": "In our tests near 300 K, some in PBEsol, crystals that were too anharmonic for this method or had imaginary modes came out at 0.3 to 4 times the measured value."}, "notes": ["The crystal is taken as perfectly ordered, and any mixing of its elements on one kind of site, as in a solid solution, would usually lower the conductivity, and greatly if their masses differ widely.", "Wavevectors q are in the reciprocal axes of the conventional cell.", "The remaining notes are on the crystal's structure and ground state.", "In our tests on compounds of Rh, Ir, Pd, Pt or Au with oxygen or a halogen, the gap in r²SCAN was typically 30 to 50% narrower than HSE06's, which may itself be too wide."], "caution": "Some of these results are doubtful; see the notes after them.", "structure": {"cell": {"a": 5.138, "c": 9.857}, "sites": [["Ca", "2c", "1/3", "2/3", 0.25], ["Pd", "2b", 0, 0, 0], ["F", "12i", 0.0085, 0.3055, 0.6139]], "relaxed_in": "r²SCAN", "starting_structure": "a calculated one from the Alexandria database"}, "values": {"conductivity_W_per_m_K": null}, "ground_state": {"method": "r²SCAN", "program": "dft", "energy_above_hull_meV_per_atom": 0, "magnetic_order": "none"}, "notes_on_the_results": {"notes": ["The conductivity isn't settled, since at 600 K the calculated widths of its phonons are on average 10.2% of their frequencies, and we trust this perturbation theory only up to 8%. Without four-phonon scattering, whose calculated rates are unsure once they are so high, the mean width would be 5.4%. The fitted force constants give no imaginary phonon.", "The solution itself came to 1.15 W/(m K), as a mean over directions. That and the figures below may be far off, and count as no values. In our tests, crystals that were too anharmonic mostly came out at 0.4 to 0.9 times their measured conductivities, but CuI at 4 times. The force constants were fitted to the forces in 84 randomly displaced supercells, with Born charges found by perturbation theory with r²SCAN.", "By direction, the solution came to 0.94 W/(m K) in the plane of a and b, and 1.57 along c.", "The heat capacity is 2.78 MJ/(m³ K). In displacements as large as classical thermal motion's, the cubic forces are 25% of the harmonic ones. The strongest bonds set that figure, which says little of a loosely held atom. Over all the modes, most of which carry little heat, the phonons' widths are on average 10.2% of their frequencies, and would be 5.4% without four-phonon scattering. Four-phonon collisions make 34% of the scattering of those that carry the heat.", "Half of the heat is carried by phonons below 42 cm⁻¹, and nine tenths below 258, in a spectrum that reaches 661 and whose widest gap runs from 349 to 559. Half is carried by free paths of over 3.3 nm, in modes that hold 1.3% of the heat capacity. Half is carried by phonons that are faster than 2.2 km/s, and half by those that live longer than 1.7 ps. These medians follow whichever modes still carry the heat, so more scattering can raise them.", "By frequency, in steps of 50 cm⁻¹ from zero, the shares of the heat are 58, 16, 6, 3, 6 and 6%, with 5% above 300. By branch, counted from the lowest at each wavevector, the first 6 carry 19, 26, 18, 5, 3 and 1%, and the other 42 together 27%.", "These are the 8 modes with the largest shares of the heat on this mesh of 405 wavevectors, each with its number of equivalent wavevectors, its frequency, speed and lifetime, and their joint share: branch 2 at q = (1/9, 0, 1/5), ×12, 23 cm⁻¹, 3.1 km/s, 6.4 ps, 8.5%; branch 3 at q = (1/9, 0, 1/5), ×12, 42 cm⁻¹, 3.9 km/s, 2.3 ps, 5.0%; branch 3 at q = (1/9, 0, 0), ×6, 24 cm⁻¹, 2.8 km/s, 6.3 ps, 4.2%; branch 2 at q = (1/9, 0, 0), ×6, 23 cm⁻¹, 2.7 km/s, 5.8 ps, 3.6%; branch 1 at q = (1/9, 0, 1/5), ×12, 17 cm⁻¹, 1.7 km/s, 7.0 ps, 2.7%; branch 2 at q = (1/9, 0, 2/5), ×12, 40 cm⁻¹, 3.0 km/s, 2.3 ps, 2.3%; branch 3 at q = (0, 0, 1/5), ×2, 26 cm⁻¹, 3.8 km/s, 5.4 ps, 1.9%; branch 1 at q = (1/9, 0, 2/5), ×12, 28 cm⁻¹, 2.4 km/s, 3.1 ps, 1.9%. The modes nearest Γ also stand for the longer waves that the mesh misses, so their shares, and those of the lowest frequencies, depend on the mesh. The four-phonon rates are sampled at random, so the lifetime and share of a mode that is scattered mostly that way can be far off.", "It would be 35% higher without four-phonon scattering, the same with one isotope of each element, and the same by relaxation times. Tunnelling between modes gives 48% of it, or 0.55 W/(m K), which is left out of the shares of the heat above. Our own correction for the longest sound waves, which phono3py's mesh samples poorly, gives 7% of the conductivity. In grains of 100 nm, whose walls scatter every phonon, it is 1.10 W/(m K), or 96% as much. That includes 0.55 W/(m K) of tunnelling, which was calculated again with the walls' scattering added to the modes' widths. Of the heat in those grains, tunnelling aside, half is carried below 45 cm⁻¹ and nine tenths below 261, and the lowest three branches carry 61%. With tunnelling, the conductivity within such a grain is 0.90 W/(m K) along a, 0.90 along b and 1.51 along c. Tunnelling isn't calculated again for the mean values without four-phonon scattering and with one isotope of each element, but is held at 0.55 W/(m K).", "By the fitted force constants, the lowest optical mode at Γ is 79 cm⁻¹, with 83% of its kinetic energy on F and 17% on Ca; and the lowest mode of the waves that double the cell, at M, is 37 cm⁻¹, moving the atoms mostly perpendicular to c, with 43% of its kinetic energy on F, 42% on Pd and 16% on Ca. Under 40 cm⁻¹ the fit can be off by tens of cm⁻¹, and can hide a weak instability. A mode can be low because its atoms are heavy, so these shares needn't show which atom is held most loosely.", "At 600 K its phonons are strongly damped. Heat then also shifts their frequencies, which is left out, and can change the value by a third or more.", "A separate calculation of its harmonic spectrum, by frozen waves, found no imaginary mode at its own wavevectors."]}, "run_times": {"this_property": ["Drawing of randomly displaced supercells: 1 s on 4 vCPUs (AMD EPYC).", "r²SCAN single point, 72 runs: from 8 s (80 atoms, 3 k-points) to 38 s (80 atoms, 6 k-points) on 16 vCPUs, summing to 18 min.", "r²SCAN single point, 16 runs (48 atoms): from 10 s (6 k-points) to 15 s (2×2×2 k-mesh) on 4 vCPUs (AMD EPYC), summing to 3.4 min.", "r²SCAN DFPT permittivity and Born charges with their ground state (16 atoms, 75 k-points, further k-points of its own for the field's response): 18 s on 16 vCPUs (Intel Xeon).", "phono3py and FourPhonon, phonon Boltzmann transport with three-phonon scattering and randomly sampled four-phonon processes, after a fit of force constants to given forces (16 atoms, 405 three-phonon q-points): 3.0 min on 16 vCPUs (AMD EPYC).", "Together these used 6.0 vCPU-hours."]}}